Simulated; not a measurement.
{"material": "amorphous Fe₇₂B₁₆Zr₁₂", "nominal_atomic_percent": {"B": 16.0, "Fe": 72.0, "Zr": 12.0}, "how_its_cells_were_made": "The learned potential PET-OMat-S 1.0 cooled 4 melts of about 100 atoms (starting temperature 3100 to 3500 K) at 85 to 97 K/ps, with its pressure corrected to DFT's, to 45% of their starting temperature, and then to 300 K in a few ps. VASP, in r²SCAN at one k-point, with collinear spin from a ferromagnetic start, then relaxed each glass's atoms and volume at 0 K. So fast a quench leaves more disorder than a real glass has, and the composition may really crystallise or unmix.", "cell": "Number 3 of 4. One cell's values scatter about the glass's.", "atoms_in_the_cell": {"B": 16, "Fe": 72, "Zr": 12}, "structure": {"method": "A learned potential's quench, relaxed in r²SCAN by VASP.", "cubic_cell_side_angstrom": 10.627, "positions_angstrom": {"B": [[2.09, 1.36, 6.6], [0.33, 7.45, 5.85], [6.4, 6.72, 4.21], [2.38, 7.64, 3.37], [0.44, 1.78, 10.58], [3.4, 4.97, 2.36], [9.17, 4.98, 6.76], [2.75, 0.3, 7.94], [7.06, 7.97, 5.5], [7.72, 9.15, 2.43], [4.49, 7.97, 0.31], [10.44, 6.27, 0.42], [5.58, 2.23, 7.66], [10.27, 9.26, 7.76], [6.26, 10.53, 9.93], [0.38, 0.74, 3.74]], "Fe": [[0.84, 1.33, 8.17], [1.72, 5.62, 10.2], [3.44, 0.17, 1.57], [1.17, 0.96, 1.81], [7.49, 3.34, 6.77], [3.55, 2.34, 8.34], [9.73, 0.16, 9.32], [9.46, 7.81, 1.52], [5.65, 9.42, 6.11], [7.66, 10.01, 4.75], [8.1, 7.16, 9.82], [6.48, 7.21, 7.7], [4.09, 3.63, 3.66], [0.49, 2.11, 5.38], [5.12, 0.1, 8.15], [4.98, 7.16, 5.78], [3.5, 9.07, 7.12], [2.18, 0.76, 10.12], [8.42, 3.25, 2.17], [3.84, 6.1, 0.8], [9.63, 6.15, 4.96], [10.28, 5.43, 9.03], [6.33, 3.42, 9.44], [0.06, 2.77, 2.94], [9.07, 1.41, 4.06], [9.21, 3.78, 4.84], [9.42, 1.27, 1.27], [8.35, 5.13, 0.45], [9.67, 9.85, 2.98], [7.84, 5.16, 8.43], [1.63, 6.15, 1.95], [5.74, 9.96, 1.28], [5.15, 1.76, 2.27], [2.33, 4.9, 8.0], [2.37, 7.38, 5.52], [9.35, 7.05, 7.43], [1.29, 3.33, 9.32], [7.14, 1.5, 0.45], [4.18, 6.44, 3.51], [7.37, 0.56, 2.61], [1.59, 9.61, 3.02], [1.52, 9.52, 8.79], [8.09, 9.65, 0.33], [7.67, 5.18, 3.38], [0.32, 7.69, 3.76], [3.95, 9.75, 9.92], [7.47, 5.92, 5.95], [3.92, 4.34, 9.79], [6.04, 8.49, 9.74], [10.18, 8.16, 9.63], [8.27, 7.62, 3.74], [2.52, 3.26, 6.28], [7.16, 1.29, 8.66], [3.45, 5.28, 5.66], [6.59, 1.04, 6.26], [4.87, 2.74, 5.7], [5.96, 5.9, 9.91], [3.94, 0.64, 6.23], [4.8, 1.59, 10.36], [0.02, 4.08, 0.8], [9.29, 8.66, 5.68], [10.49, 3.5, 7.24], [3.61, 9.2, 4.53], [6.83, 2.64, 4.09], [9.85, 5.58, 2.52], [0.7, 5.48, 6.44], [3.96, 8.48, 2.25], [5.76, 4.8, 4.73], [0.07, 10.01, 0.62], [1.17, 7.45, 7.79], [5.93, 8.7, 3.67], [5.32, 0.43, 4.15]], "Zr": [[9.09, 2.87, 9.55], [1.1, 9.88, 5.79], [2.62, 3.07, 1.1], [1.47, 4.69, 4.04], [9.23, 0.99, 6.72], [5.74, 4.12, 1.49], [6.56, 7.14, 1.59], [5.21, 4.74, 7.45], [2.72, 1.44, 4.01], [7.78, 9.37, 7.98], [3.73, 7.12, 8.73], [1.91, 8.25, 0.55]]}}, "density": {"method": "The volume that VASP's r²SCAN gave after the learned potential's quench.", "known_error": "Against 31 measured amorphous metals it was 3% high on average, and its root-mean-square error in a change was 9%.", "g_per_cm3": 7.32}}